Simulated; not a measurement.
{"formula": "Fe2CoAl", "space_group": "Pmmm", "property": "relaxed structure and formation energy", "method": {"name": "r²SCAN", "program": "dft", "known_error": "On magnetic metals in our tests, it missed measured formation enthalpies by 0.08 eV per atom and volumes by 2% on average. Its competing phases and elements may have used any of our builds. Put on one zero, their energies agreed within 0.13 meV per atom in nine of ten, but about one magnetic run in fifty ended in another state."}, "notes": ["A learned potential took the relaxation's first steps, and DFT finished it. No distortion of lower symmetry was looked for, except any that an order of spins or orbitals brings, so the crystal may be unstable against one.", "The hull is built from a list of measured and predicted phases of these elements, in the same method. Most of those were relaxed by a learned potential and then loosely by DFT, which in a few left the potential's cell as it was.", "In our tests the cohesive energies of 22 transition metals missed by 0.4 eV per atom on average, and a compound carries its elements' errors in proportion.", "The states at the Fermi level are averaged over about 0.1 eV.", "A label such as Fe1 counts that element's sites, in the structure's order.", "The formation energy is relative to ferromagnetic bcc Fe, ferromagnetic fcc Co (lower in r²SCAN than its usual form) and fcc Al.", "r²SCAN puts the magnetic metals Cr, Fe and Co too low in energy beside many of their compounds, so one that has been made can seem unstable, most of all where that element is among its competing phases. In our tests, the formation energies of CoSb, Co₂P, Zr₂Co, HfCo₂, FeGe, FeSi and Cr₃Si lay about 0.1 to 0.2 eV per atom above measured ones, but those of Pt's alloys with Cr or Fe (CrPt₃, FePt, FePt₃ and Fe₃Pt) lay about as far below.", "r²SCAN can give a metal moments that are too large, or that the real one lacks, and can choose the wrong order."], "caution": "Some of these results are doubtful; see the notes after them.", "structure": {"cell": {"a": 2.944, "b": 3.955, "c": 4.052}, "sites": [["Fe", "1a", 0, 0, 0], ["Fe", "1f", 0.5, 0.5, 0], ["Co", "1d", 0.5, 0, 0.5], ["Al", "1g", 0, 0.5, 0.5]], "relaxed_in": "r²SCAN", "before_relaxation": {"source": "a calculated one from the Alexandria database", "space_group": "Pmmm", "cell": {"a": 2.854, "b": 3.987, "c": 4.057}, "sites": [["Fe", "1a", 0, 0, 0], ["Fe", "1f", 0.5, 0.5, 0], ["Co", "1d", 0.5, 0, 0.5], ["Al", "1g", 0, 0.5, 0.5]]}}, "values": {"formation_energy_eV_per_atom": -0.21, "energy_above_hull_meV_per_atom": 80, "cohesive_energy_eV_per_atom": 4.62, "band_gap_eV": 0.0, "states_at_fermi_level_per_eV_per_atom": 0.62, "unenhanced_sommerfeld_coefficient_mJ_per_K2_per_mol_of_atoms": 1.46, "density_g_per_cm3": 6.96, "volume_Å3_per_atom": 11.79, "magnetic_order": "ferromagnetic", "kind_of_order_is_decided_in_this_method": true, "net_moment_μB_per_formula_unit": 6.29, "dimensions_of_bonding": 3, "is_polar": false, "nearest_neighbours_Å": {"Co–Al": 2.46, "Fe–Fe": 2.46}, "neighbours": {"Fe1": "4 Fe at 2.46 Å, 4 Co at 2.50 Å and 4 Al at 2.83 Å", "Fe2": "4 Fe at 2.46 Å, 4 Al at 2.50 Å and 4 Co at 2.83 Å", "Co": "4 Al at 2.46 Å and 8 Fe (4 at 2.50 and 4 at 2.83 Å)", "Al": "4 Co at 2.46 Å and 8 Fe (4 at 2.50 and 4 at 2.83 Å)"}, "shortest_distances_of_other_pairs_Å": {"Co–Co": 2.94, "Al–Al": 2.94}, "lowest_mixture_of_other_formulas": [{"formula": "Fe3Al", "space_group": "R-3m", "share_of_atoms": 0.5, "formation_energy_eV_per_atom": -0.188, "structure_is_from": "our own calculations"}, {"formula": "Co2FeAl", "space_group": "Fm-3m", "share_of_atoms": 0.5, "formation_energy_eV_per_atom": -0.393, "structure_is_from": "the Materials Project"}], "energy_above_that_mixture_meV_per_atom": 80}, "notes_on_the_results": {"notes": ["Another structure of this formula, one from OQMD in space group F-43m, lies 11 meV per atom below the crystal. That structure has a formation energy of −0.221 eV per atom and 11.7 Å³ per atom, and is listed with 4 atoms in its primitive cell. On its own mesh of k-points, that structure's gap is zero in r²SCAN."]}, "run_times": {"relaxation_and_ground_state": ["The learned potential PET-OMat, first guess at the structure, which DFT may not use (4 atoms): 7 s on 4 vCPUs (Intel Xeon).", "r²SCAN single point, 16 runs: from 8 s (4 atoms, 200 k-points, spin-polarised) to 41 s (8 atoms, 480 k-points, spin-polarised, light settings) on 4 vCPUs (AMD EPYC), summing to 5.0 min.", "r²SCAN single point, 5 runs (8 atoms, spin-polarised): from 7 s (450 k-points, light settings) to 13 s (8×8×8 k-mesh, light settings) on 16 vCPUs (AMD EPYC), summing to 49 s.", "r²SCAN relaxation, 4 runs (spin-polarised): from 10 s (4 atoms, 840 k-points, 7 steps) to 42 s (8 atoms, 8×8×8 k-mesh, 11 steps) on 16 vCPUs, summing to 86 s.", "r²SCAN single point with band energies (4 atoms, 4,224 k-points, bands at 686 k-points, spin-polarised): 15 s on 16 vCPUs (AMD EPYC).", "Together these used 61 vCPU-minutes."]}}